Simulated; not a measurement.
{"formula": "KLiSnSe2", "space_group": "C2/m", "property": "effective masses", "method": {"name": "r²SCAN+rVV10 without spin–orbit coupling or phonons, as the bare bands' conductivity masses, averaged over each edge's carriers at 300 K", "program": "The DFT code and BoltzTraP2 26.3.1", "known_error": "In our tests against HSE06 with spin–orbit coupling, r²SCAN's mean masses were 8% off for the electrons of 12 semiconductors and 13% off for the holes of nine, which were mostly too light."}, "notes": ["The layers lie in the bc plane.", "A carrier's mass is the harmonic mean over directions.", "The distance to the next band is the least at one k-point, among the states within 0.1 eV of the edge.", "Spin–orbit coupling on its heavy atoms can change the masses markedly.", "Coordinates of k are in the reciprocal axes of the conventional cell.", "The remaining notes are on the crystal's structure and ground state.", "The gap in r²SCAN+rVV10 is typically 20 to 30% too narrow, by our tests."], "caution": "The crystal's structure or ground state is in some doubt; see the notes after the results.", "values": {"electron_mass_mₑ": 0.29, "electron_masses_by_direction_mₑ": {"along b": 0.17, "along [10−1]": 0.39, "at 27° from the normal to the ab plane": 0.55}, "electron_mass_within_layers_mₑ": 0.25, "electron_density_of_states_mass_mₑ": 0.32, "effective_density_of_conduction_states_at_300_K_per_cm3": 4.6e+18, "conduction_bottom_at": "zone-boundary point k = (1, 0, 0)", "distance_to_the_next_conduction_band_eV": 0.67, "hole_mass_mₑ": 1.4, "hole_masses_by_direction_mₑ": {"at 7° from the normal to the bc plane": 0.86, "at 7° from c": 1.5, "along b": 4.2}, "hole_mass_within_layers_mₑ": 2.2, "hole_density_of_states_mass_mₑ": 2.4, "effective_density_of_valence_states_at_300_K_per_cm3": 9.4e+19, "valence_top_at": "near k = (0, 0.13, 0)", "distance_to_the_next_valence_band_eV": 0.39}, "structure": {"cell": {"a": 15.372, "b": 4.121, "c": 9.262, "beta": 105.33}, "sites": [["K", "4i", 0.1438, 0, 0.2571], ["Li", "4i", 0.2005, 0, 0.9087], ["Sn", "4i", 0.4386, 0, 0.3165], ["Se", "4i", 0.1639, 0, 0.6219], ["Se", "4i", 0.37, 0, 1.0218]], "relaxed_in": "r²SCAN+rVV10", "starting_structure": "a calculated one from the Alexandria database"}, "ground_state": {"method": "r²SCAN+rVV10", "program": "dft", "energy_above_hull_meV_per_atom": 48, "magnetic_order": "none"}, "notes_on_the_results": {"notes": ["The remaining notes are on the crystal's structure and ground state.", "The crystal's relaxation moved far from the starting structure."]}, "run_times": {"this_property": ["r²SCAN+rVV10 single point with band energies, 5 runs (10 atoms, 36 k-points): from 7 s (bands at 58 k-points) to 23 s (bands at 320 k-points) on 16 vCPUs (Intel Xeon), summing to 77 s.", "r²SCAN+rVV10 single point with band energies, 2 runs (10 atoms, 36 k-points): 11 s (bands at 1 k-point) and 12 s (bands at 5 k-points) on 4 vCPUs (Intel Xeon).", "BoltzTraP2, band interpolation and Boltzmann transport (10 atoms, 3 bands, 569 irreducible k-points): 24 s on 4 vCPUs (AMD EPYC).", "Together these used 24 vCPU-minutes."]}}